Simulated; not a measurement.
{"formula": "Rb3CoCl5", "space_group": "I4/mcm", "property": "altermagnetism and spin splitting", "method": {"name": "r²SCAN+U+rVV10 (U = 2.3 eV on Co)", "program": "dft", "known_error": "Its classing of a given order agreed with a second analysis for all 137 antiferromagnets in our tests, so it is as sure as the calculated order and structure."}, "notes": ["These values belong to the calculated collinear order, which may well not be the real one, and another order would have others.", "The remaining notes are on the crystal's structure and ground state.", "In our tests on five chlorides and bromides, the gap in r²SCAN with a U was up to 1.5 eV too narrow.", "r²SCAN+U+rVV10 can choose the wrong magnetic order, or give one to a crystal that really has none."], "caution": "The crystal's structure or ground state is in some doubt; see the notes after the results.", "values": {"is_altermagnet": false, "largest_spin_moment_within_a_sphere_μB": 2.57}, "structure": {"cell": {"a": 8.633, "c": 14.162}, "sites": [["Rb", "4a", 0, 0, 0.25], ["Rb", "8h", 0.1586, 0.6586, 0], ["Co", "4b", 0, 0.5, 0.25], ["Cl", "4c", 0, 0, 0], ["Cl", "16l", 0.1472, 0.6472, 0.3472]], "relaxed_in": "r²SCAN+U+rVV10 (U = 2.3 eV on Co)", "starting_structure": "a calculated one from the Materials Project"}, "ground_state": {"method": "r²SCAN+U+rVV10", "program": "dft", "energy_above_hull_meV_per_atom": 0, "magnetic_order": "antiferromagnetic", "kind_of_order_is_decided_in_this_method": false}, "notes_on_the_results": {"notes": ["In the calculated order, spins are opposed in all of the Co–Co pairs at 6.10 Å and in all at 7.08 Å. The real crystal's pattern can be another.", "It isn't an altermagnet, since an inversion takes one spin's atoms to the other's, which makes the two spins' bands the same at every k-point. None of the orders that were searched is one.", "The remaining notes are on the crystal's structure and ground state.", "The magnetic order is undecided, since the lowest states are too close to rank with confidence.", "The gap depends on the order: in r²SCAN+U+rVV10 and on the same k-points, another state, with a net moment of 3.0 μB per formula unit, has a gap that is 0.11 eV narrower."]}}